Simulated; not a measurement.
{"title": "GeH₄(g) → GeH₃* + H*, at an adatom and the nearest rest atom (bare In and bare In) on InN(0001)-2×2 with In adatoms", "sort": "dissociative adsorption", "process": "epitaxy on InN from the vapour, or its doping, pretreatment or contamination", "equation": "GeH₄(g) → GeH₃* + H*", "surface": "InN(0001)-2×2 with In adatoms: the face that ends in In, with one adatom over a second-layer atom (the T4 site) and one rest atom in each 2×2 unit. It is clean. The site is an adatom and the nearest rest atom (In and In), which are bare. In the equation, * marks a group on the surface.", "molecules": ["germane"], "series": [{"series": "dissociative adsorption, as the crystal changes (reaction: GeH₄(g) → GeH₃* + H*; face: (0001)-2×2 with metal adatoms; cover of the other sites: none; site: an adatom and the nearest rest atom)", "what_changes": "the crystal", "here": "InN, at an adatom and the nearest rest atom (bare In and bare In)"}, {"series": "dissociative adsorption, as the reaction changes (crystal: InN; face: (0001)-2×2 with metal adatoms; cover of the other sites: none; at an adatom and the nearest rest atom (bare In and bare In))", "what_changes": "the reaction", "here": "GeH₄(g) → GeH₃* + H*"}, {"series": "dissociative adsorption, as the face changes (reaction: GeH₄(g) → GeH₃* + H*; crystal: InN; cover of the other sites: none)", "what_changes": "the face", "here": "(0001)-2×2 with metal adatoms, at an adatom and the nearest rest atom (bare In and bare In)"}], "method": {"slab": "The slab has 8 atomic layers, and was built at the bulk's r²SCAN+rVV10 lattice constants. Its lowest two layers are held, as is the underside's ending of H on three dangling bonds in four and BF₃ on the fourth. The top's reconstruction and cover were chosen, and weren't tested against others. For this record DFT relaxed all but the 45 held atoms of the slab's 120 (In₅₁B₃N₄₈H₉F₉), in a periodic cell of 12.25 by 12.25 Å at 120° (1.30 nm²) that is 27.5 Å high.", "dft": "Plane-wave PAW DFT in our DFT code, with a cutoff of 570 eV (around which the plane waves fade out), a 2×2 mesh of k-points shifted from Γ by 0.5 and 0.5 of a step, Gaussian smearing of 0.02 eV and a dipole correction. Each gas is one molecule in a box, at the same cutoff. Structures were converged on r²SCAN+rVV10's own forces, to 0.03 eV/Å unless a doubt says otherwise, by our optimiser, in which a learned potential only chooses the next point. Each energy is then a single point with a search for lower electronic states, magnetic ones included. The values in HSE06-D3(BJ), rev-vdW-DF2 and RPBE are such single points on r²SCAN+rVV10's structures, and not those methods' own minima or saddles. RPBE has no dispersion term, so can put a state that dispersion binds, as it does a large adsorbed molecule, far too high.", "search": "Paths were searched with the potential PET-MAD (PET-MAD-S 1.6, learned from r²SCAN without spin), with D3(BJ) added. From 2 choices of reacting atoms it relaxed 110 poses with the bonds half made, tried to climb from 19 of them to saddles, and drove the bonds from 10 other starts, and found 13 paths, repeats included. The choices were of these sorts: GeH₃ goes to the In adatom and H to the In rest atom; GeH₃ goes to the In rest atom and H to the In adatom. 2 of the lowest paths were then tried in DFT. The record gives one that runs downhill from the gas if there is one, and otherwise the lowest, preferring those without side reactions. Each saddle has a negative curvature in DFT, and was followed down on both sides. A lower path, or another reaction altogether, may exist. Any barrier between the gas and the path's start wasn't searched for in DFT.", "zero_point_terms": "They are harmonic, from the vibrations of 13 atoms at and around the reacting bonds, with all the others held. Each is for r²SCAN+rVV10's own states, and needn't suit a method whose value is between others.", "warnings": "The optimiser's points go through the program's interface for dynamics, which can warn of a trajectory's energy whenever the search jumps to an unrelated structure. A real change of electronic state at a given structure shows against its single point, and is then listed as a doubt."}, "known_errors": ["This sort of step missed our check against measurements. Against 3 measured activation energies of hydrides' and HCl's sticking on Si(001) and Ge(001), with zero-point terms added and the lowest of our mechanisms for each, r²SCAN+rVV10 was off by 0.33 eV on average (98% of their mean size), and too low in each. On the same structures the error was 0.26 eV (77%) in HSE06-D3(BJ), 0.21 eV (62%) in rev-vdW-DF2, 0.19 eV (57%) in RPBE. An apparent activation energy of sticking is only a rough measure of the saddle's energy from the gas.", "In 94 random steps of this kind, a second search with two to four times the tries found a path more than 0.1 eV lower, or one with no barrier, in 6, where barriers averaged 1.0 eV. Six slower ones hadn't ended, and neither search can find a mechanism that wasn't among its routes.", "On our structures, mostly of non-metals, VASP's single points repeated 133 of r²SCAN+rVV10's barriers to 0.008 eV on average (1% of their mean size), and 159 reaction energies to 0.012 eV (1%). A finer k-mesh moved such values by under 0.01 eV on average (under 1%), and by 0.17 eV at most.", "Energies are electronic ones, extrapolated to no smearing, with no zero-point, thermal or entropy terms and no spin–orbit coupling. They hold for this slab and coverage, and the slab's size wasn't varied for this case."], "doubts": ["Some of these results are doubtful; see the notes after them."], "reacting_bonds": {"site_and_mechanism": "GeH₃ goes to the In rest atom and H to the In adatom", "bonds_to_form": ["Ge121–In3", "H122–In119"], "bonds_to_break": ["Ge121–H122"]}, "outcome": "One saddle was found on the path.", "values": [{"quantity": "barrier", "definition": "The energy of the saddle less that of the path's start.", "eV": {"r²SCAN+rVV10": 0.61, "HSE06-D3(BJ)": 0.65, "rev-vdW-DF2": 0.55, "RPBE": 0.73}, "agreement": "The slab's 3 methods with dispersion span 0.10 eV, or 16% of r²SCAN+rVV10's value.", "zero_point_term_to_add_eV": {"r²SCAN+rVV10": -0.1}}, {"quantity": "saddle's energy from the gas", "definition": "The energy of the saddle less that of the reactants apart. It's negative where the saddle lies below the gas's level.", "eV": {"r²SCAN+rVV10": 0.17, "HSE06-D3(BJ)": 0.1, "rev-vdW-DF2": 0.22, "RPBE": 0.82}, "agreement": "The slab's 3 methods with dispersion agree on the sign, and span 0.12 eV, or 71% of r²SCAN+rVV10's value. RPBE, without dispersion, has the same sign as r²SCAN+rVV10.", "zero_point_term_to_add_eV": {"r²SCAN+rVV10": -0.1}}, {"quantity": "reverse barrier", "definition": "The energy of the saddle less that of the path's end.", "eV": {"r²SCAN+rVV10": 1.52, "HSE06-D3(BJ)": 1.65, "rev-vdW-DF2": 1.36, "RPBE": 1.44}, "agreement": "The slab's 3 methods with dispersion span 0.29 eV, or 19% of r²SCAN+rVV10's value.", "zero_point_term_to_add_eV": {"r²SCAN+rVV10": -0.08}}, {"quantity": "largest rise", "definition": "Each method's own largest rise from one state to a later one, between the reactants and the products, among the states that it calculated. In r²SCAN+rVV10 it's from the path's start to the saddle.", "eV": {"r²SCAN+rVV10": 0.61, "HSE06-D3(BJ)": 0.65, "rev-vdW-DF2": 0.55, "RPBE": 0.82}, "agreement": "The slab's 3 methods with dispersion span 0.10 eV, or 16% of r²SCAN+rVV10's value.", "zero_point_term_to_add_eV": {"r²SCAN+rVV10": -0.1}}, {"quantity": "adsorption energy", "definition": "The energy of the path's start less that of the reactants apart. It's negative where the gas binds, before it reacts. Only places near the reacting sites were searched.", "eV": {"r²SCAN+rVV10": -0.44, "HSE06-D3(BJ)": -0.56, "rev-vdW-DF2": -0.33, "RPBE": 0.09}, "agreement": "The slab's 3 methods with dispersion agree on the sign, and span 0.23 eV, or 52% of r²SCAN+rVV10's value. RPBE, without dispersion, has the opposite sign to r²SCAN+rVV10.", "zero_point_term_to_add_eV": {"r²SCAN+rVV10": 0.0}}, {"quantity": "reaction energy", "definition": "The energy of the path's end less that of the reactants apart. It's negative where the step releases energy. The product is the minimum in which this path ends, and may not be the lowest.", "eV": {"r²SCAN+rVV10": -1.36, "HSE06-D3(BJ)": -1.55, "rev-vdW-DF2": -1.14, "RPBE": -0.62}, "agreement": "The slab's 3 methods with dispersion agree on the sign, and span 0.41 eV, or 30% of r²SCAN+rVV10's value. RPBE, without dispersion, has the same sign as r²SCAN+rVV10.", "zero_point_term_to_add_eV": {"r²SCAN+rVV10": -0.02}}], "rate_constants": {"about": "log₁₀ of rates in s⁻¹ over one saddle at one site, by harmonic transition-state theory. Each takes its method's energies, and r²SCAN+rVV10's quantum vibrations of the atoms that the zero-point terms cover, with those under 50 cm⁻¹ raised to that. The spread is that of the methods with dispersion. It isn't the whole error, since tunnelling, other paths, anharmonic motion and the other atoms' entropy are left out. None is given where a barrier is too low for the theory, or from a molecule that the method binds by under 3kT. They haven't been checked against measurements, and aren't rates of growth or etching.", "tables": [{"of": "From the gas over the saddle. It's for a free site and an ideal gas at 1 Torr, and holds while adsorbed molecules mostly desorb again. None is given where they would mostly fill the site.", "rates": [{"celsius": 400, "log10_per_second": {"r²SCAN+rVV10": 2.5, "HSE06-D3(BJ)": 3.0, "rev-vdW-DF2": 2.1, "RPBE": -2.4}, "spread_in_decades": 0.9}, {"celsius": 550, "log10_per_second": {"r²SCAN+rVV10": 2.8, "HSE06-D3(BJ)": 3.2, "rev-vdW-DF2": 2.4, "RPBE": -1.2}, "spread_in_decades": 0.8}, {"celsius": 700, "log10_per_second": {"r²SCAN+rVV10": 3.0, "HSE06-D3(BJ)": 3.4, "rev-vdW-DF2": 2.7, "RPBE": -0.4}, "spread_in_decades": 0.7}]}, {"of": "From the path's start over the saddle. The molecule can desorb instead, so this doesn't rank gases by how readily they react.", "rates": [{"celsius": 400, "log10_per_second": {"r²SCAN+rVV10": 7.8, "HSE06-D3(BJ)": 7.4, "rev-vdW-DF2": 8.2, "RPBE": null}, "spread_in_decades": 0.8}, {"celsius": 550, "log10_per_second": {"r²SCAN+rVV10": 8.5, "HSE06-D3(BJ)": 8.2, "rev-vdW-DF2": 8.8, "RPBE": null}, "spread_in_decades": 0.6}, {"celsius": 700, "log10_per_second": {"r²SCAN+rVV10": 9.0, "HSE06-D3(BJ)": 8.8, "rev-vdW-DF2": 9.3, "RPBE": null}, "spread_in_decades": 0.5}]}, {"of": "Backwards from the path's end over the saddle.", "rates": [{"celsius": 400, "log10_per_second": {"r²SCAN+rVV10": 2.5, "HSE06-D3(BJ)": 1.6, "rev-vdW-DF2": 3.7, "RPBE": 3.1}, "spread_in_decades": 2.1}, {"celsius": 550, "log10_per_second": {"r²SCAN+rVV10": 4.6, "HSE06-D3(BJ)": 3.8, "rev-vdW-DF2": 5.5, "RPBE": 5.1}, "spread_in_decades": 1.7}, {"celsius": 700, "log10_per_second": {"r²SCAN+rVV10": 6.0, "HSE06-D3(BJ)": 5.3, "rev-vdW-DF2": 6.8, "RPBE": 6.4}, "spread_in_decades": 1.5}]}]}, "notes": ["Where two minima follow each other on the path, the saddle between them wasn't located. They can differ in conformation or in bonding.", "In HSE06-D3(BJ) the total moment of the path's start and the path's end doesn't fit the number of electrons, since levels are partly filled over the k-points. A state with a gap may lie lower in that method.", "In rev-vdW-DF2 the atoms' moments differ much from r²SCAN+rVV10's in the surface before the step.", "In RPBE the atoms' moments differ much from r²SCAN+rVV10's in the surface before the step."], "states": {"about": "All of these are r²SCAN+rVV10's, unless a key names another method. An atom's number is its place in the cell, and a bonded neighbour is any atom within about 1.3 times the sum of the covalent radii, which at a saddle can be a mere contact. Energies count from the surface before the step, with any arriving gas far away. An imaginary wavenumber is from DFT's curvature along a direction that the optimiser's model gave, so its size is a lower limit. Stiff vibrations are the harmonic ones above 1300 cm⁻¹, of the atoms around the reacting bonds alone. Atoms' moments are Hirshfeld's. A slab's gap and edges are those of the whole thin slab at its k-points, surface states and underside included, so they aren't the material's own. Those points omit Γ, so they can overstate even the slab's gap, and serve only to compare states. Where a molecule has no bound empty level, its LUMO is a state of its box. The dipole is the whole cell's, and is positive where its positive end is on top.", "in_order": [{"state": "the surface before the step", "is": "a minimum", "bonded_neighbours_Å": {"In3": "N17 2.11, N15 2.11, N13 2.11", "In119": "In1 2.82, In4 2.84, In6 2.84"}, "bader_charges_e": {"In3": 1.45, "In119": 0.04}, "gap_eV": {"r²SCAN+rVV10": 0.1, "HSE06-D3(BJ)": 0.28}, "band_edges_from_the_vacuum_eV": {"r²SCAN+rVV10": {"highest_filled": -4.46, "lowest_empty": -4.36}, "HSE06-D3(BJ)": {"highest_filled": -4.49, "lowest_empty": -4.21}}, "dipole_e_Å": 1.6}, {"state": "the arriving gas", "is": "a molecule of GeH₄", "lengths_Å": {"Ge121–H122": 1.52}, "stiff_vibrations_per_cm": [2165, 2175, 2175, 2176], "bonded_neighbours_Å": {"Ge121": "H122 1.52, H124 1.52, H125 1.52, H123 1.52", "H122": "Ge121 1.52"}, "bader_charges_e": {"Ge121": 1.32, "H122": -0.33}, "homo_lumo_gap_eV": {"r²SCAN+rVV10": 8.5, "HSE06-D3(BJ)": 8.66}}, {"state": "the path's start", "is": "a minimum", "energy_eV": -0.44, "lengths_Å": {"Ge121–In3": 3.83, "H122–In119": 4.0, "Ge121–H122": 1.55}, "stiff_vibrations_per_cm": [2029, 2125, 2163, 2178], "bonded_neighbours_Å": {"In3": "N15 2.12, N13 2.12, N17 2.12", "In119": "In1 2.84, In6 2.86, In4 3.06", "Ge121": "H124 1.52, H125 1.52, H123 1.52, H122 1.55", "H122": "Ge121 1.55"}, "bader_charges_e": {"In3": 1.47, "In119": 0.06, "Ge121": 1.34, "H122": -0.4, "sum over the atoms from the gas": -0.03}, "moments_muB": {"cell": 1.0, "In119": 0.29, "In4": 0.24}, "gap_eV": {"r²SCAN+rVV10": 0.0, "HSE06-D3(BJ)": 0.0}, "dipole_e_Å": 1.87}, {"state": "intermediate 1", "is": "a minimum", "energy_eV": -0.44, "lengths_Å": {"Ge121–In3": 3.7, "H122–In119": 4.08, "Ge121–H122": 1.55}, "other_bonds_since_the_reactants": "In3–H122 formed"}, {"state": "the saddle", "is": "a saddle", "energy_eV": 0.17, "lengths_Å": {"Ge121–In3": 2.86, "H122–In119": 2.28, "Ge121–H122": 1.78}, "angles_deg": {"H122–Ge121–In3": 64, "Ge121–H122–In119": 134}, "imaginary_wavenumber_per_cm": 585, "stiff_vibrations_per_cm": [1909, 2103, 2120], "bonded_neighbours_Å": {"In3": "N15 2.15, N13 2.16, N17 2.16, Ge121 2.86", "In119": "In6 2.80, In4 2.87, In1 2.91", "Ge121": "H125 1.53, H123 1.53, H124 1.56, H122 1.78, In3 2.86", "H122": "Ge121 1.78"}, "bader_charges_e": {"In3": 1.38, "In119": 0.1, "Ge121": 0.93, "H122": -0.28, "sum over the atoms from the gas": -0.34}, "gap_eV": {"r²SCAN+rVV10": 0.12, "HSE06-D3(BJ)": 0.27}, "dipole_e_Å": 1.63}, {"state": "the path's end", "is": "a minimum", "energy_eV": -1.36, "lengths_Å": {"Ge121–In3": 2.62, "H122–In119": 2.04, "Ge121–H122": 3.63}, "stiff_vibrations_per_cm": [2050, 2078, 2088], "bonded_neighbours_Å": {"In3": "N15 2.18, N17 2.19, N13 2.21, Ge121 2.62", "In119": "H122 2.04, In6 2.83, In4 2.83, In1 3.27", "Ge121": "H124 1.53, H123 1.53, H125 1.54, In3 2.62", "H122": "In1 1.89, In119 2.04"}, "bader_charges_e": {"In3": 1.25, "In119": 0.29, "Ge121": 0.76, "H122": -0.44, "sum over the atoms from the gas": -0.73}, "moments_muB": {"cell": 1.0, "In118": 0.3, "In11": 0.25}, "gap_eV": {"r²SCAN+rVV10": 0.0, "HSE06-D3(BJ)": 0.0}, "dipole_e_Å": 1.65, "other_bonds_since_the_reactants": "In1–H122 formed"}]}, "structures": {"about": "Positions in Å of the reacting groups and the atoms that hold them, with the vacuum along +z. The slab is periodic in its plane, so two bonded atoms may be printed a cell apart. The minima and saddles are r²SCAN+rVV10's.", "the path's start": "In1 4.09 -0.05 17.41; In3 1.02 1.76 17.01; In4 7.13 1.77 17.21; In6 4.10 3.58 17.37; N13 2.07 -0.03 16.60; N15 -1.06 1.77 16.60; N17 2.07 3.56 16.61; In119 4.98 1.76 19.40; Ge121 1.08 1.78 20.83; H122 0.99 1.81 19.29; H123 2.56 1.76 21.18; H124 0.42 3.04 21.36; H125 0.38 0.52 21.31", "the saddle": "In1 4.07 0.00 17.32; In3 1.04 1.75 17.23; In4 7.12 1.74 17.37; In6 4.07 3.59 17.38; N13 2.06 -0.02 16.56; N15 -1.03 1.78 16.62; N17 2.04 3.55 16.60; In119 5.04 1.85 19.35; Ge121 1.38 1.71 20.07; H122 2.83 1.35 19.11; H123 1.99 2.93 20.77; H124 -0.15 2.01 20.00; H125 1.52 0.47 20.96", "the path's end": "In1 4.08 0.03 17.24; In3 1.00 1.79 17.45; In4 7.18 1.73 17.39; In6 4.01 3.54 17.34; N13 2.03 0.03 16.61; N15 -1.00 1.80 16.59; N17 2.01 3.53 16.59; In119 5.27 2.13 19.45; Ge121 1.07 1.67 20.06; H122 4.31 0.36 19.08; H123 1.85 2.82 20.71; H124 -0.33 1.69 20.69; H125 1.73 0.37 20.56"}, "notes_on_the_results": {"doubts": ["In the path's start the surface's own atoms have moments of 1.0 μB in all, which the surface before the step lacks. The values include that change.", "A lower electronic state turned up at the path's start and the path's end, and was relaxed there. The path itself was followed in a higher one.", "In the path's start and the path's end the total moment doesn't fit the number of electrons, since levels are partly filled. That is no true spin state of one reacting site.", "The program warned of the electronic state or energy of the path's end (unconfirmed state)."]}, "run_times": ["relaxations with the learned potential PET-MAD and D3(BJ) (120 atoms): 31 s on 8 vCPUs (AMD EPYC).", "search for the step's paths with the learned potential PET-MAD and D3(BJ) (125 atoms): 3,354 s on 16 vCPUs (AMD EPYC).", "r²SCAN+rVV10 relaxation in our DFT code, with the learned potential PET-MAD choosing the steps, 7 runs (120 to 125 atoms): 133 to 2,127 s each on 16 vCPUs (AMD EPYC, Intel Xeon).", "r²SCAN+rVV10 single point in our DFT code, with a search for lower electronic states, 11 runs (120 to 125 atoms): 504 to 2,816 s each on 16 vCPUs (AMD EPYC, AMD EPYC 9755, Intel Xeon).", "r²SCAN+rVV10 relaxation of a molecule in our DFT code, with the learned potential PET-MAD choosing the steps (5 atoms): 16 s on 8 vCPUs (AMD EPYC).", "r²SCAN+rVV10 single point of a molecule in our DFT code, with a search for lower electronic states (5 atoms): 28 s on 8 vCPUs (AMD EPYC).", "r²SCAN+rVV10 search for saddles and their ends in our DFT code, with the learned potential PET-MAD choosing the steps (125 atoms): 9,639 s on 16 vCPUs (Intel Xeon).", "rev-vdW-DF2 single point of a molecule in our DFT code, with a search for lower electronic states (5 atoms): 17 s on 8 vCPUs (AMD EPYC).", "RPBE single point of a molecule in our DFT code, with a search for lower electronic states (5 atoms): 10 s on 8 vCPUs (AMD EPYC).", "HSE06-D3(BJ) single point of a molecule in our DFT code, with a search for lower electronic states (5 atoms): 20 s on 8 vCPUs (AMD EPYC).", "rev-vdW-DF2 single point in our DFT code, with a search for lower electronic states (120 atoms): 357 s on 16 vCPUs (AMD EPYC).", "RPBE single point in our DFT code, with a search for lower electronic states (120 atoms): 719 s on 16 vCPUs (AMD EPYC).", "HSE06-D3(BJ) single point in our DFT code, with a search for lower electronic states (120 atoms): 37 s on one H100.", "rev-vdW-DF2 single points on 3 structures in our DFT code, with a search for lower electronic states (125 atoms): 2,279 s on 16 vCPUs (Intel Xeon).", "RPBE single points on 3 structures in our DFT code, with a search for lower electronic states (125 atoms): 2,033 s on 16 vCPUs (Intel Xeon).", "HSE06-D3(BJ) single points on 3 structures in our DFT code, with a search for lower electronic states (125 atoms): 107 s on one H100.", "r²SCAN+rVV10 force constants by finite differences in our DFT code, 4 runs (120 to 125 atoms): 2,283 to 9,601 s each on 16 vCPUs (AMD EPYC, Intel Xeon).", "r²SCAN+rVV10 force constants by finite differences in our DFT code (5 atoms): 72 s on 8 vCPUs (AMD EPYC)."]}